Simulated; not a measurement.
{"formula": "Fe5Ir6Ga", "space_group": "Cmmm", "property": "orbital make-up of the electronic states", "method": {"name": "r²SCAN, with Löwdin's projections of the states", "program": "our DFT code", "known_error": "In our tests on 61 crystals, our DFT code and VASP agreed within 0.05 eV on a centre and 1 point on a share nine times in ten, but another choice of orbitals often changes a share by 10 to 60% of itself, and typically moves a centre by 0.1 eV, or by 0.3 for an early metal's d and 0.7 for a metal's p."}, "notes": ["Our DFT code projects the states on free atoms' orbitals, made orthogonal by Löwdin's method, and our own script averages over energy, so counts and shares are approximate.", "A shell's centre is the mean energy of the middle 80% of its filled states, over all its element's atoms, and its marks are the means around their 10% and 90% points. Its count includes its share of the bonds, so a formally empty shell has one too.", "Energies are from the Fermi level, and states are counted down to −12 eV, or −17 for Ga 4s and Ga 4p. A shell may have gaps between its marks, so its centre is a mean and needn't be a level. Weight in a distant band can pull a mark far out, and the centre too.", "Densities of states are of both spins, and are converged to about 5%, except beside narrow peaks and in dips. Those at the Fermi level are averaged over about 0.1 eV, so beside a steep edge they take in its tail.", "The rest of the states lies in shells that aren't named, such as most elements' outer s, or in no orbital, as between the atoms. Most metals' empty p shells aren't projected on, so their neighbours' counts and shares take in part of that weight.", "These states are calculated without spin–orbit coupling, which would split Ir 5d.", "The remaining notes are on the crystal's structure and ground state.", "r²SCAN puts the magnetic metals Cr, Fe and Co too low in energy beside many of their compounds, so one that has been made can seem unstable, most of all where that element is among its competing phases.", "r²SCAN can give a metal moments that are too large, or that the real one lacks, and can choose the wrong order."], "caution": "The crystal's structure or ground state is in some doubt; see the notes after the results.", "structure": {"cell": {"a": 4.235, "b": 12.704, "c": 6.009}, "sites": [["Fe", "2a", 0, 0, 0], ["Fe", "4i", 0, 0.334, 0], ["Fe", "4j", 0, 0.3309, 0.5], ["Ir", "4l", 0, 0.5, 0.2508], ["Ir", "8n", 0, 0.1662, 0.2495], ["Ga", "2d", 0, 0, 0.5]], "relaxed_in": "r²SCAN", "starting_structure": "a calculated one from the Alexandria database"}, "values": {"filled_shells": {"Fe 3d": {"electrons_per_atom": 6.4, "centre_eV": -4.33, "lower_mark_eV": -6.3, "upper_mark_eV": -1.8}, "Ir 5d": {"electrons_per_atom": 8.1, "centre_eV": -3.81, "lower_mark_eV": -6.4, "upper_mark_eV": -1.5}, "Ga 4s": {"electrons_per_atom": 1.2, "centre_eV": -8.57, "lower_mark_eV": -10.7, "upper_mark_eV": -3.2}, "Ga 4p": {"electrons_per_atom": 2.6, "centre_eV": -5.23, "lower_mark_eV": -8.2, "upper_mark_eV": -1.9}}, "states_at_the_fermi_level_per_eV_per_atom": 0.25, "mean_states_per_eV_per_atom_in_ranges_from_the_fermi_level": {"−1.5 to 0 eV": 0.47, "−0.3 to 0 eV": 0.13, "0 to 0.3 eV": 1.09, "0 to 1.5 eV": 1.32}, "shares_at_the_fermi_level_percent": {"Ir 5d": 51, "Fe 3d": 44, "Ga 4p": 1, "the rest": 4}, "states_at_the_fermi_level_per_eV_per_atom_of_its_element": {"Fe 3d": 0.26, "Ir 5d": 0.25, "Ga 4s": 0.004, "Ga 4p": 0.018}}, "ground_state": {"method": "r²SCAN", "program": "our DFT code", "energy_above_hull_meV_per_atom": 3, "magnetic_order": "antiferromagnetic"}, "notes_on_the_results": {"notes": ["Within 1.5 eV of the Fermi level the density of states, per eV and atom and averaged over about 0.1 eV, is highest (2.19) at +1.05 eV. It stays above half of that from +0.12 to +1.28 eV. Within 1.5 eV of the Fermi level it is lowest (0.12) at −0.15 eV.", "The remaining notes are on the crystal's structure and ground state.", "The crystal's relaxation moved far from the starting structure.", "The crystal's relaxation began in space group P2/m with 12 atoms in the primitive cell, and ended within 0.03 Å of the higher symmetry of space group Cmmm."]}, "run_times": {"this_property": ["Our DFT code, r²SCAN single point with density of states (24 atoms, 162 k-points, 1,056-point k-mesh for the density of states, spin-polarised): 4.6 min on 16 vCPUs (Intel Xeon)."]}}